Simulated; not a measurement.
{"formula": "BaAl4O7", "space_group": "C2/c", "property": "Seebeck coefficient against doping and temperature", "of": {"carriers": "electrons"}, "method": {"name": "Boltzmann equation at a constant relaxation time, on HSE06's bands with spin–orbit coupling, as our own script fitted them to its levels and r²SCAN's", "program": "The DFT code and BoltzTraP2 26.3.1", "known_error": "In our only tests with gaps over 1 eV in r²SCAN, on three oxides and TiCoSb, whose gaps reach 2.2 eV, it fell short of all 14 measured coefficients, typically by a third."}, "notes": ["BoltzTraP2 interpolated the bands from 328 k-points that symmetry leaves distinct, and misses further points near the edges by about 1 meV.", "Each mass is that of one parabolic band with as many electrons and the same conductivity or Seebeck coefficient.", "The values without an axis are for grains of all orientations side by side. In so low a symmetry the axes are the conductivity's principal ones, which are found anew at each doping and temperature.", "While one sign of carrier conducts, the coefficient depends on how the relaxation time changes with energy, and not on its length. The second set of values has scattering in proportion to the density of states, which in doped crystals missed measurements by more, nearly always falling short, and sometimes had the wrong sign.", "The highest power factor is sought among the dopings of 10¹⁷ to 10²¹ per cm³ that give the coefficient the carriers' own sign, and leave the Fermi level within 0.5 eV of the gap.", "Doping only moves the Fermi level in the static crystal's bands, which is crude at 10²¹ per cm³. Phonon drag and polarons are left out, and whether the crystal can be so doped or so heated isn't calculated.", "The remaining notes are on the crystal's structure and ground state.", "The gap in r²SCAN is typically 20 to 30% too narrow, by our tests."], "caution": "Some of these results are doubtful; see the notes after them.", "values": {"net_doping_per_cm3": [1e+18, 1e+19, 1e+20, 1e+21], "seebeck_coefficient_microvolt_per_K": {"300 K": [-384, -196, -59, null], "600 K": [-474, -279, -110, null], "900 K": [-528, -331, -150, null]}, "seebeck_coefficient_with_scattering_by_density_of_states_microvolt_per_K": {"300 K": [-336, -154, -38, null], "600 K": [-426, -234, -76, null], "900 K": [-478, -283, -109, null]}, "seebeck_coefficient_by_axis_microvolt_per_K": {"best conducting": {"300 K": [-385, -196, -60, null], "600 K": [-475, -280, -111, null], "900 K": [-529, -332, -151, null]}, "second": {"300 K": [-384, -195, -59, null], "600 K": [-474, -279, -110, null], "900 K": [-527, -330, -149, null]}, "third": {"300 K": [-385, -196, -59, null], "600 K": [-474, -279, -110, null], "900 K": [-528, -331, -150, null]}}, "conductivity_over_relaxation_time_1e18_per_ohm_m_s": {"300 K": [0.065, 0.65, 6.2, null], "600 K": [0.063, 0.63, 6.1, null], "900 K": [0.062, 0.62, 6.0, null]}, "conductivity_over_relaxation_time_by_axis_1e18_per_ohm_m_s": {"best conducting": {"300 K": [0.068, 0.68, 6.5, null], "600 K": [0.067, 0.67, 6.5, null], "900 K": [0.065, 0.65, 6.4, null]}, "second": {"300 K": [0.064, 0.63, 6.0, null], "600 K": [0.062, 0.62, 5.9, null], "900 K": [0.06, 0.6, 5.8, null]}, "third": {"300 K": [0.063, 0.62, 6.0, null], "600 K": [0.061, 0.61, 5.9, null], "900 K": [0.06, 0.6, 5.8, null]}}, "fermi_level_above_the_conduction_band_bottom_eV": {"300 K": [-0.05, 0.02, 0.18, null], "600 K": [-0.15, -0.03, 0.16, null], "900 K": [-0.28, -0.1, 0.14, null]}, "conductivity_mass_in_electron_masses": {"300 K": [0.43, 0.44, 0.45, null], "600 K": [0.44, 0.45, 0.46, null], "900 K": [0.46, 0.46, 0.47, null]}, "seebeck_mass_in_electron_masses": {"300 K": [0.43, 0.43, 0.43, null], "600 K": [0.43, 0.43, 0.44, null], "900 K": [0.43, 0.43, 0.44, null]}, "highest_power_factor_over_relaxation_time_1e10_W_per_m_K2_s": {"300 K": 2.7, "600 K": 7.6, "900 K": 14}, "doping_at_that_power_factor_per_cm3": {"300 K": 3e+19, "600 K": 7e+19, "900 K": 1e+20}, "seebeck_coefficient_at_that_power_factor_microvolt_per_K": {"300 K": -130, "600 K": -132, "900 K": -135}, "gap_of_these_bands_eV": 5.41}, "structure": {"cell": {"a": 13.201, "b": 9.247, "c": 5.614, "beta": 104.46}, "sites": [["Ba", "4e", 0, 0.1977, 0.25], ["Al", "8f", 0.1239, 0.4351, 0.7849], ["Al", "8f", 0.1736, 0.085, 0.7943], ["O", "4e", 0, 0.4934, 0.25], ["O", "8f", 0.1246, 0.0287, 0.0413], ["O", "8f", 0.1336, 0.2582, 0.6976], ["O", "8f", 0.1878, 0.4488, 0.1092]], "relaxed_in": "r²SCAN", "starting_structure": "a guess, made by putting other elements into another crystal's structure, and relaxing or resizing it with learned potentials"}, "ground_state": {"method": "r²SCAN", "program": "dft", "energy_above_hull_meV_per_atom": 17, "magnetic_order": "none"}, "notes_on_the_results": {"notes": ["The bands are r²SCAN's, corrected by a fit to HSE06's own levels at 36 k-points. Near the edges the fit misses a point that is left out of it by about 1 meV, on average.", "The bands have a gap of 5.41 eV, against a gap of 4.35 eV in r²SCAN with spin–orbit coupling.", "Within 0.3 eV of their bottom, the conduction bands have minima at Γ (one valley).", "A null Seebeck coefficient at one doping is where the Fermi level would lie over 0.5 eV beyond the gap, which wasn't calculated."]}, "run_times": {"this_property": ["r²SCAN+SOC single point with band energies, 7 runs (24 atoms, 32 k-points): from 16 s (bands at 6 k-points) to 48 s (bands at 66 k-points) on 16 vCPUs (AMD EPYC), summing to 4.4 min.", "Gaussian-process model of a hybrid's correction to the bands, 3 runs: 1 to 2 s each on 4 vCPUs (AMD EPYC), summing to 5 s.", "HSE06+SOC single point with band energies, 2 runs (24 atoms, 12 k-points, light settings): 2.0 min (bands at 12 k-points) and 2.3 min (bands at 18 k-points) on 16 vCPUs (AMD EPYC).", "BoltzTraP2, band interpolation and Boltzmann transport (24 atoms, 7 bands, 328 irreducible k-points): 5 s on 4 vCPUs (AMD EPYC).", "BoltzTraP2, band interpolation and search for valleys (24 atoms, 7 bands, 328 irreducible k-points): 2 s on 4 vCPUs (AMD EPYC).", "Together these used 2.3 vCPU-hours."]}}